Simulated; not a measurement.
{"formula": "Sc2Mn3Ir", "space_group": "P6_3/mmc", "property": "relaxed structure and formation energy", "method": {"name": "r²SCAN", "program": "dft", "known_error": "On magnetic metals in our tests, it missed measured formation enthalpies by 0.08 eV per atom and volumes by 2% on average. Its competing phases and elements may have used any of our builds. Put on one zero, their energies agreed within 0.13 meV per atom in nine of ten, but about one magnetic run in fifty ended in another state."}, "notes": ["A learned potential took the relaxation's first steps, and DFT finished it. No distortion of lower symmetry was looked for, except any that an order of spins or orbitals brings, so the crystal may be unstable against one.", "The values with spin–orbit coupling rest on a further run, with no atom moved and the spins started along c. All the others leave it out.", "The hull is built from a list of measured and predicted phases of these elements, in the same method. Most of those were relaxed by a learned potential and then loosely by DFT, which in a few left the potential's cell as it was.", "In our tests the cohesive energies of 22 transition metals missed by 0.4 eV per atom on average, and a compound carries its elements' errors in proportion.", "The states at the Fermi level are averaged over about 0.1 eV.", "The formation energy is relative to hcp Sc (ferromagnetic in r²SCAN, unlike the real metal; the moments lower that metal by about 40 meV per Sc atom), antiferromagnetic δ-Mn (lower in r²SCAN than its usual form) and fcc Ir.", "A non-collinear magnetic order, of which none was calculated, may be lower.", "r²SCAN can give a metal moments that are too large, or that the real one lacks, and can choose the wrong order.", "r²SCAN's large moments on Mn made several metals' volumes over 5% too large in our tests."], "caution": "Some of these results are doubtful; see the notes after them.", "values": {"formation_energy_eV_per_atom": -0.453, "energy_above_hull_meV_per_atom": 20, "cohesive_energy_eV_per_atom": 4.6, "band_gap_eV": 0.0, "states_at_fermi_level_per_eV_per_atom": 0.82, "unenhanced_sommerfeld_coefficient_mJ_per_K2_per_mol_of_atoms": 1.93, "density_g_per_cm3": 7.56, "volume_Å3_per_atom": 16.37, "magnetic_order": "ferrimagnetic", "kind_of_order_is_decided_in_this_method": false, "net_moment_μB_per_formula_unit": 2.45, "formation_energy_with_spin_orbit_eV_per_atom": -0.453, "band_gap_with_spin_orbit_eV": 0.0, "states_at_fermi_level_with_spin_orbit_per_eV_per_atom": 0.81, "dimensions_of_bonding": 3, "is_polar": false, "nearest_neighbours_Å": {"Mn–Mn": 2.54, "Mn–Ir": 2.62, "Sc–Ir": 3.01}, "neighbours": {"Sc": "3 Ir at 3.01 Å, 9 Mn (6 at 3.04 and 3 at 3.06 Å) and 4 Sc (3 at 3.15 and 1 at 3.25 Å)", "Mn": "4 Mn (2 at 2.54 and 2 at 2.59 Å), 2 Ir at 2.62 Å and 6 Sc (4 at 3.04 and 2 at 3.06 Å) [icosahedron]", "Ir": "6 Mn at 2.62 Å and 6 Sc at 3.01 Å [icosahedron]"}, "lowest_mixture_of_other_formulas": [{"formula": "Sc6Mn23", "space_group": "Fm-3m", "share_of_atoms": 0.439, "formation_energy_eV_per_atom": -0.098, "structure_is_by_analogy": true}, {"formula": "ScIr", "space_group": "Pm-3m", "share_of_atoms": 0.333, "formation_energy_eV_per_atom": -1.122, "structure_is_from": "the Materials Project"}, {"formula": "ScMn2", "space_group": "Fd-3m", "share_of_atoms": 0.227, "formation_energy_eV_per_atom": -0.138, "structure_is_by_analogy": true}], "energy_above_that_mixture_meV_per_atom": -4}, "structure": {"cell": {"a": 5.128, "c": 8.625}, "sites": [["Sc", "4f", "1/3", "2/3", 0.0615], ["Mn", "6h", 0.8317, 0.6634, 0.25], ["Ir", "2a", 0, 0, 0]], "relaxed_in": "r²SCAN", "before_relaxation": {"source": "a calculated one from the Alexandria database", "space_group": "P6_3/mmc", "cell": {"a": 4.873, "c": 8.628}, "sites": [["Sc", "4f", "1/3", "2/3", 0.0665], ["Mn", "6h", 0.8263, 0.6526, 0.25], ["Ir", "2a", 0, 0, 0]]}}, "notes_on_the_results": {"notes": ["The crystal lies 20 meV per atom above another structure of this formula, one from Alexandria in space group C2/m. That structure has a formation energy of −0.473 eV per atom and 16.2 Å³ per atom, and is listed with 6 atoms in its primitive cell. On its own mesh of k-points, that structure's gap is zero in r²SCAN.", "The magnetic order is undecided, since the lowest states are too close to rank with confidence.", "In its magnetic order, a distortion strains the crystal by up to 2.5% and shifts atoms by up to 0.04 Å, which is averaged out in the structure that is given."]}, "run_times": {"relaxation_and_ground_state": ["The learned potential PET-OMat, first guess at the structure, which DFT may not use (12 atoms): 9 s on 4 vCPUs (AMD EPYC).", "r²SCAN single point, 2 runs (12 atoms, spin-polarised): 28 s (75 k-points) and 58 s (320 k-points, light settings) on 4 vCPUs (Intel Xeon).", "r²SCAN relaxation, 7 runs (spin-polarised): from 12 s (12 atoms, 245 k-points, 5 steps) to 98 s (12 atoms, 245 k-points, 6 steps) on 16 vCPUs, summing to 4.5 min.", "r²SCAN single point, 3 runs (12 atoms, spin-polarised, light settings): from 26 s to 47 s (both of those: 320 k-points) on 4 vCPUs (Intel Xeon), summing to 1.9 min.", "r²SCAN single point, 22 runs (spin-polarised): from 9 s (12 atoms, 320 k-points, light settings) to 3.4 min (24 atoms, 300 k-points) on 16 vCPUs, summing to 12 min.", "r²SCAN single point with band energies (12 atoms, 600 k-points, bands at 193 k-points, spin-polarised): 54 s on 16 vCPUs (Intel Xeon).", "r²SCAN single point with density of states (12 atoms, 108 k-points, 864-point k-mesh for the density of states, spin-polarised): 15 s on 16 vCPUs (AMD EPYC).", "r²SCAN+SOC single point with density of states (12 atoms, 108 k-points, 864-point k-mesh for the density of states): 41 s on 16 vCPUs (AMD EPYC).", "Together these used 5.1 vCPU-hours."]}}